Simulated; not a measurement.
{"fragment": "CHCH(O)CHCHC", "formula": "C5H4O", "face": "W(110)", "about": "Part of a network of reactions for the thermal atomic layer deposition of W on itself. The slab was cut from the crystal at rev-vdW-DF2's lattice (a = 3.172 Å), and is 6.7 Å thick, with its lowest 50% of atoms held. In rev-vdW-DF2's tests of this slab with Cl, CO and an adatom, a finer k-mesh than the energies' moved an energy of adsorption by up to 0.04 eV (2.1%), a wider cell (where the site was the same) by 0.010 eV (0.5%), and more held layers by 0.02 eV (0.8%), where the percentages are of those energies' mean size.", "method": "Plane-wave PAW DFT. rev-vdW-DF2 made the structures and vibrations, from starts that learned potentials proposed, and r²SCAN+rVV10, optB88-vdW and RPBE are single points on those structures. optB88-vdW is close kin to rev-vdW-DF2, so their agreement shows little, and RPBE has no dispersion, so it binds large fragments too weakly. A star marks what is adsorbed. Each fragment is alone in its cell on a clean face, where a film that grows is crowded and rough. Energies are electronic, with no zero-point energy unless they say so. The slab is W64, with its lowest 32 atoms held, in a cell of 1.14 nm² by 25 Å, with a dipole correction. Its k-mesh is 3×3 for structures and 3×3 for energies, which are extrapolated from a Gaussian smearing of 0.2 eV. Each energy had a search for lower electronic states. rev-vdW-DF2's also tested for a magnet, and the other methods have spin only where it found one. Free molecules and solids were relaxed in rev-vdW-DF2 too, in cells and meshes of their own, and each method has one cutoff for them and the slab. Atoms count as bonded within 1.22 times the sum of their covalent radii plus 0.1 Å, and hollows of different stacking aren't told apart. Wavenumbers are with the slab held still, so by the reduced mass the stretch of a bond to one of its atoms is too low, by up to about half where that atom is much the lighter.", "search": "The learned potential PET-MAD relaxed 112 starts, which were made by docking it at random sites. It then tried 96 changes to the lowest. Another learned potential relaxed 144 more starts. DFT relaxed 5 of the proposed structures.", "known_errors": ["Against 9 binding energies of H, O and small molecules on Ru, Rh and Ir, derived from measurements, the mean absolute error was 0.33 eV (29% of the mean size) in rev-vdW-DF2, 0.49 (43%) in r²SCAN+rVV10, 0.33 (29%) in optB88-vdW and 0.29 (25%) in RPBE. In rev-vdW-DF2, all of them were too strong. RPBE's error is mostly that of NH₃ and two alkanes, which it binds too weakly or not at all. In rev-vdW-DF2, 7 differences between them of over 0.2 eV (0.61 on average) were 25% off, and 100% had the right sign. So rev-vdW-DF2 missed our pass mark (0.2 eV and 25%, with differences under 50% off and 85% right in sign). Trends between faces are barely tested. No measured case had a halogen, a precursor or a large ligand, or was on Mo or a compound.", "A random 75 early fragments were searched again, about three times as hard and from another seed. In rev-vdW-DF2 that found a state over 0.1 eV lower (3% of a mean formation energy) in 6 of them, by at most 0.8 eV. The larger ones among them had had about 50 to 65 starts on PET-MAD, where later ones have 112."], "first_starts_that_became_something_else_on_PET-MAD": {"CHC(O)CHCHC* + H*": 13, "CHCHCHCHC* + O*": 9, "CCHCHCHCHO*": 7, "cyclo[CCHCH(O)CHCH]*": 4, "others": 14}, "formation_energy_eV": {"reaction": "5 CH4(g) + H2O(g) → CHCH(O)CHCHC* + 9 H2(g)", "rev-vdW-DF2": 3.13, "r²SCAN+rVV10": 3.44, "optB88-vdW": 3.27, "RPBE": 5.36, "range": "2.23 eV, 59% of their mean size (0.31 eV without RPBE)", "signs": "agree"}, "in_rev-vdW-DF2": {"bonded": "C to 3 W (×2); C to 1 W (×2); C to 2 W; O to 2 W", "bonds_to_the_slab_Å": {"C1–W(s)": [2.05, 2.23, 2.23], "C2–W(s)": [2.25], "C4–W(s)": [2.42, 2.48], "C6–W(s)": [2.66], "C8–W(s)": [2.18, 2.25, 2.29], "O10–W(s)": [2.12, 2.13]}, "own_bonds_Å": {"C1–C2": 1.42, "C2–C4": 1.48, "C4–C6": 1.55, "C6–C8": 1.57, "C6–O10": 1.44}, "bader_charge_e": -2.59, "bader_charges_e": {"C1": -0.89, "C2": -0.15, "C4": -0.3, "C6": 0.49, "C8": -0.83, "O10": -1.07}, "work_function_eV": {"clean": 5.02, "with_it": 4.46}, "d_band_centre_of_the_bonded_atoms_when_clean_eV": 0.0, "largest_move_of_a_slab_atom_Å": 0.16, "wavenumbers_cm-1": "204 212 273 322 352 381 411 458 460 494 533 574 625 708 749 800 851 930 953 1028 1040 1189 1193 1209 1274 1323 2817 2887 2986 3013", "poses_and_their_eV_above_it_on_the_structures_mesh": [["C to 3 W (×2); C to 1 W (×2); C to 2 W; O to 2 W", 0.0], ["C to 4 W; C to 3 W; O to 2 W", 0.22], ["C to 3 W (×2); C to 2 W (×2); C to 1 W; O to 2 W", 0.29], ["C to 3 W (×2); C to 1 W (×2); O to 2 W", 0.32], ["C to 3 W (×2); C to 1 W (×2); C to 2 W; O to 3 W", 0.32]], "structure_Å": "C1 0.00 0.00 1.41; C2 0.75 0.88 2.24; H3 1.45 0.50 3.00; C4 0.63 2.35 2.08; H5 1.40 2.87 2.66; C6 -0.73 3.08 2.26; H7 -0.92 3.21 3.34; C8 -0.84 4.46 1.50; H9 -0.91 5.30 2.22; O10 -1.81 2.32 1.70; W(s) -0.50 -1.50 0.10; W(s) -1.47 1.01 0.06; W(s) 1.39 1.17 0.10; W(s) 0.54 3.70 0.00; W(s) -2.40 3.60 0.12; W(s) -0.51 6.21 0.06"}, "run_times": ["a search for a fragment's poses with the learned potential PET-MAD (74 atoms): 624 s on 16 vCPUs (Intel Xeon).", "relaxations with a learned potential, and not DFT (74 atoms): 14 s on one shared H100.", "rev-vdW-DF2 relaxation of a slab, 6 runs (64 to 74 atoms): 78 to 418 s each on 16 vCPUs (AMD EPYC, Intel Xeon).", "rev-vdW-DF2 single point on a slab, with a search for lower electronic states, 3 runs (64 to 74 atoms): 122 to 322 s each on 16 vCPUs (AMD EPYC, Intel Xeon).", "r²SCAN+rVV10 single point on a slab, with a search for lower electronic states, 2 runs (64 to 74 atoms): 142 to 151 s each on 16 vCPUs (AMD EPYC).", "optB88-vdW single point on a slab, with a search for lower electronic states, 2 runs (64 to 74 atoms): 45 to 86 s each on 16 vCPUs (AMD EPYC, Intel Xeon).", "RPBE single point on a slab, with a search for lower electronic states, 2 runs (64 to 74 atoms): 29 to 48 s each on 16 vCPUs (AMD EPYC).", "rev-vdW-DF2 force constants of an adsorbate by finite differences in the DFT code, 2 runs (74 atoms): 748 to 1,204 s each on 16 vCPUs (AMD EPYC, Intel Xeon)."]}